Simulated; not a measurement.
{"formula": "Ti2Nb3Al3", "space_group": "Pmmm", "property": "relaxed structure and formation energy", "method": {"name": "r²SCAN", "program": "dft", "known_error": "On alloys and other crystals with few anions or none in our tests, it missed measured formation enthalpies by 0.05 eV per atom and volumes by 1.5% on average. Its competing phases and elements may have used any of our builds. Put on one zero, their energies agreed within 0.13 meV per atom in nine of ten, but about one magnetic run in fifty ended in another state."}, "notes": ["A learned potential took the relaxation's first steps, and DFT finished it. No distortion of lower symmetry was looked for, except any that an order of spins or orbitals brings, so the crystal may be unstable against one.", "The hull is built from a list of measured and predicted phases of these elements, in the same method. Most of those were relaxed by a learned potential and then loosely by DFT, which in a few left the potential's cell as it was.", "In our tests the cohesive energies of 22 transition metals missed by 0.4 eV per atom on average, and a compound carries its elements' errors in proportion.", "The states at the Fermi level are averaged over about 0.1 eV.", "A label such as Nb1 counts that element's sites, in the structure's order.", "The formation energy is relative to ω-Ti (lower in r²SCAN than its usual form), bcc Nb and fcc Al.", "Our list of phases has no other structure of this formula, so none was compared."], "values": {"formation_energy_eV_per_atom": -0.319, "energy_above_hull_meV_per_atom": 65, "cohesive_energy_eV_per_atom": 5.25, "band_gap_eV": 0.0, "states_at_fermi_level_per_eV_per_atom": 0.73, "unenhanced_sommerfeld_coefficient_mJ_per_K2_per_mol_of_atoms": 1.73, "density_g_per_cm3": 5.64, "volume_Å3_per_atom": 16.76, "magnetic_order": "none", "dimensions_of_bonding": 3, "is_polar": false, "nearest_neighbours_Å": {"Al–Al": 2.82, "Nb–Al": 2.82, "Ti–Al": 2.82, "Ti–Nb": 2.82}, "neighbours": {"Ti": "6 Al (2 at 2.82, 2 at 2.86 and 2 at 2.96 Å) and 6 Nb (4 at 2.82 and 2 at 3.01 Å) [cuboctahedron]", "Nb1": "4 Al at 2.82 Å, 4 Nb at 2.83 Å and 4 Ti at 3.01 Å [cuboctahedron]", "Nb2": "4 Ti at 2.82 Å, 2 Nb at 2.83 Å and 6 Al (2 at 2.84, 2 at 2.98 and 2 at 2.99 Å) [cuboctahedron]", "Al1": "8 Nb (4 at 2.82 and 4 at 2.98 Å) and 4 Ti at 2.86 Å [cuboctahedron]", "Al2": "4 Ti at 2.82 Å, 4 Al at 2.82 Å and 4 Nb at 2.99 Å [cuboctahedron]", "Al3": "4 Al at 2.82 Å, 4 Nb at 2.84 Å and 4 Ti at 2.96 Å [cuboctahedron]"}, "shortest_distances_of_other_pairs_Å": {"Ti–Ti": 3.76}, "lowest_mixture_of_other_formulas": [{"formula": "TiNbAl", "space_group": "P6_3/mmc", "share_of_atoms": 0.562, "formation_energy_eV_per_atom": -0.377, "structure_is_by_analogy": true}, {"formula": "TiNbAl2", "space_group": "P4/mmm", "share_of_atoms": 0.25, "formation_energy_eV_per_atom": -0.428, "structure_is_from": "Alexandria"}, {"formula": "Nb2Al", "space_group": "P4_2/mnm", "share_of_atoms": 0.188, "formation_energy_eV_per_atom": -0.349, "structure_is_from": "the Materials Project"}], "energy_above_that_mixture_meV_per_atom": 65}, "structure": {"cell": {"a": 3.763, "b": 4.195, "c": 8.494}, "sites": [["Ti", "2q", 0, 0, 0.2534], ["Nb", "1e", 0, 0.5, 0], ["Nb", "2t", 0.5, 0.5, 0.2494], ["Al", "1b", 0.5, 0, 0], ["Al", "1d", 0.5, 0, 0.5], ["Al", "1g", 0, 0.5, 0.5]], "relaxed_in": "r²SCAN", "before_relaxation": {"source": "a calculated one from the Alexandria database", "space_group": "Pmmm", "cell": {"a": 3.749, "b": 4.231, "c": 8.526}, "sites": [["Ti", "2q", 0, 0, 0.2531], ["Nb", "1e", 0, 0.5, 0], ["Nb", "2t", 0.5, 0.5, 0.2489], ["Al", "1b", 0.5, 0, 0], ["Al", "1d", 0.5, 0, 0.5], ["Al", "1g", 0, 0.5, 0.5]]}}, "notes_on_the_results": {"notes": ["No lower state came from starting with parallel or opposed spins."]}, "run_times": {"relaxation_and_ground_state": ["The learned potential PET-MAD, first guess at the structure, which DFT may not use (8 atoms): 16 s on 4 vCPUs (AMD EPYC).", "r²SCAN single point, 10 runs (8 atoms): from 11 s (64 k-points, spin-polarised) to 25 s (252 k-points, spin-polarised, light settings) on 4 vCPUs (AMD EPYC), summing to 2.7 min.", "r²SCAN single point, 4 runs (16 atoms, spin-polarised, light settings): from 7 s (147 k-points) to 12 s (160 k-points) on 16 vCPUs (AMD EPYC), summing to 42 s.", "r²SCAN relaxation, 2 runs (8 atoms): 5 s (294 k-points, 6 steps) and 10 s (648 k-points, 4 steps) on 16 vCPUs (AMD EPYC).", "r²SCAN single point with band energies (8 atoms, 336 k-points, bands at 303 k-points): 9 s on 16 vCPUs (AMD EPYC).", "Together these used 30 vCPU-minutes."]}}